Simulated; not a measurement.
{"property": "how strain changes a hop's barrier", "host": "wurtzite BeO", "formula": "BeO", "defect": "an interstitial Pd", "symbol": "Pd_i", "method": "Plane-wave PAW DFT, in a supercell of 224 sites with one k-point away from Γ, Gaussian smearing of 0.01 eV and no symmetry, at 0 K and without vibrations, dispersion or spin–orbit coupling. The starts are the lowest form and the highest saddle of the lowest path for long-range travel that a search with elastic bands had found in r²SCAN, without strain and with an older build. r²SCAN relaxed the atoms to 0.005 eV/Å without strain, and to 0.01 at each strain of the series. The saddle, to twice those forces, came from a minimum-mode search that tested its curvature and order once but not its ends, and was mostly followed by relaxations across that mode and our own Newton steps along it. HSE06 and PBEsol each moved the atoms again, without strain. Each method has its own lattice and elastic constants, and its cutoff's middle is 570 eV in r²SCAN, 510 eV in HSE06 and 510 eV in PBEsol. Each relaxed cell was searched for lower electronic states. A strained one starts from the unstrained structure and magnetic order, so another form may come lower under strain. Dipoles come from the stress less the perfect supercell's, averaged over the defect's own symmetry.", "known_error": "This kind missed its check against measurements. The main methods missed five measured migration volumes, all small, by 93% of their mean size on average. Only one was in a host with a gap, germanium, where r²SCAN has the right sign but over twice the size. No saddle's anisotropy was checked. A migration volume can depend on the supercell's size, mostly in oxides and Ge. In r²SCAN a larger supercell changed 13 of 77 migration volumes by over 10% and 0.5 Å³, with a median of 19% among those. Ten of them were among the 32 in oxides, and two among the five in Ge.", "definitions": "Strain and stress are positive in tension. The conventional cell's a lies along x and its b in the plane of x and y, and tensors are listed as xx, yy, zz, yz, xz and xy. The elastic dipole is minus the formation energy's slope in the strain, with the atoms' chemical potentials fixed. The relaxation volume is that energy's slope in the pressure, where 1 Å³ is 6.24 meV/GPa. It's the crystal's change of volume at a fixed number of sites. An atom's listed neighbours are only its nearest, and may leave out bonds that are over about a tenth longer. The barrier is the saddle's energy over the lowest form's, which needn't lie beside it, and leaves out the defect's formation. The migration dipole is the saddle's less the mean over the lowest form's orientations, and a positive migration volume means that pressure raises the barrier. Under biaxial strain the crystal is a film on the named plane with a free face, and under uniaxial stress a bar along the named direction with free sides, both by linear elasticity. Slopes are for the printed orientation under each equivalent plane or direction. The series takes at each sign the one that lowers the energy most, as if the defect could turn, and does so for the form and the saddle separately, so it gives the easiest copy of this hop, which needn't be enough for long-range travel. The barrier's slopes hold only while a strain splits the lowest form's orientations by less than kT.", "notes": ["This charge needn't be the stable one at a given Fermi level.", "Without strain, one such path runs only within one plane, or any equivalent one, and the search found none as low that spreads further.", "At a biaxial strain of +1% in r²SCAN, the lowest form may have changed its form, as an atom moved 0.36 Å and its energy is 40 meV lower than the stresses account for.", "At a biaxial strain of +2% in r²SCAN, the lowest form may have changed its form, as an atom moved 0.37 Å."], "host_crystal": {"space_group": "P6_3mc", "a_b_c_Å": {"r²SCAN": [2.691, 2.691, 4.371], "HSE06": [2.684, 2.684, 4.357], "PBEsol": [2.692, 2.692, 4.371]}, "volume_per_atom_Å3": {"r²SCAN": 6.85, "HSE06": 6.8, "PBEsol": 6.86}, "bulk_modulus_GPa": {"r²SCAN": 225, "HSE06": 228, "PBEsol": 217}, "elastic_constants_in_r²SCAN_GPa": {"C11": 462, "C12": 125, "C13": 87, "C33": 501, "C44": 149, "C66": 168}, "band_gap_eV": {"r²SCAN": 8.56, "HSE06": 9.65, "PBEsol": 7.52}, "gap_under_pressure_meV_per_GPa": {"r²SCAN": 49.3, "HSE06": 50.0, "PBEsol": 48.1}}, "lowest_form": {"charge": 0, "net_spin_μB": 0, "structure_in_r²SCAN": {"point_group_within_0.1_Å": "m", "in_words": "One Pd lies between the sites, with 1 Be at 1.90 Å, 2 O at 1.94 Å, 1 Be at 2.18 Å and 2 Be at 2.33 to 2.35 Å. One Be lies between the sites, with 3 O at 1.58 to 1.66 Å, 1 Pd at 1.90 Å and 2 Be at 2.05 Å. A site of Be, which in the perfect crystal has 4 neighbours at a mean 1.65 Å, is empty, with 2 O at 1.94 to 1.95 Å and 2 O at 2.23 to 2.26 Å from its middle. The host's other largest moves are O by 0.62 Å, O by 0.60 Å, O by 0.34 Å and O by 0.34 Å.", "nearest_atoms_Å": ["Be 0.50 0.30 -0.85", "Pd -0.51 -0.31 0.65", "O 0.12 1.80 -0.55", "O 1.61 -0.79 -0.56", "O 0.06 0.04 -2.43", "O -1.79 -1.03 -0.61", "O 0.11 0.07 2.46", "Be 0.01 1.79 -2.16", "Be 1.55 -0.88 -2.16", "Be -1.43 -0.82 2.56", "Be -1.42 -2.40 0.17", "Be -2.79 -0.03 0.17"]}, "Bader_charges_and_volumes_in_r²SCAN": "Pd -0.24 e and 15.3 Å³; Be +1.71 e and 1.4 Å³; the perfect host's Be +1.76 e and 1.4 Å³; the perfect host's O -1.76 e and 12.3 Å³", "elastic_dipole_eV": {"r²SCAN": [33.4, 27.8, 35.5, -2.1, -3.6, 4.9], "HSE06": [33.3, 27.8, 35.3, -2.1, -3.6, 4.8], "PBEsol": [31.6, 26.5, 33.6, -2.1, -3.6, 4.4]}, "relaxation_volume_Å3": {"r²SCAN": 23.0, "HSE06": 22.6, "PBEsol": 22.5}}, "saddle": {"charge": 0, "net_spin_μB": 0, "structure_in_r²SCAN": {"point_group_within_0.1_Å": "1", "in_words": "One Pd lies between the sites, with 3 Be at 1.99 to 2.14 Å, 2 O at 1.99 to 2.02 Å, 2 O at 2.27 to 2.33 Å and 2 Be at 2.38 to 2.39 Å. One Be lies between the sites, with 4 O at 1.57 to 1.76 Å, 1 Pd at 1.99 Å and 1 Be at 2.10 Å. One O lies between the sites, with 3 Be at 1.53 to 1.67 Å and 1 Pd at 1.99 Å. A site of Be, which in the perfect crystal has 4 neighbours at a mean 1.65 Å, is empty, with 3 O at 1.81 to 1.87 Å from its middle. A site of O, which in the perfect crystal has 4 neighbours at a mean 1.65 Å, is empty, with 3 Be at 1.71 to 1.82 Å from its middle. The host's other largest moves are O by 0.43 Å, Be by 0.37 Å, Be by 0.34 Å and O by 0.33 Å.", "nearest_atoms_Å": ["Be -0.19 -0.17 -1.71", "Pd 0.51 0.64 -0.03", "O -0.17 -0.26 1.61", "Be -1.53 -0.97 1.56", "O -1.52 -0.96 -1.45", "Be 1.29 -0.94 1.58", "Be -0.35 1.40 1.67", "O -0.30 1.53 -1.65", "O 1.35 -0.97 -1.49", "O -0.09 -0.15 -3.46", "Be -1.56 -0.97 -3.08", "Be 1.55 2.40 -0.66", "O 1.54 2.42 0.94", "Be 2.64 -0.11 -0.78"]}, "Bader_charges_and_volumes_in_r²SCAN": "Pd -0.28 e and 14.9 Å³; Be +1.74 e and 1.3 Å³; O -1.64 e and 10.7 Å³", "elastic_dipole_eV": {"r²SCAN": [34.8, 29.1, 39.0, 1.2, 0.7, 3.3], "HSE06": [35.4, 29.1, 38.5, 0.7, 0.2, 3.6], "PBEsol": [33.4, 27.9, 37.2, 1.5, 0.5, 3.3]}, "relaxation_volume_Å3": {"r²SCAN": 24.4, "HSE06": 24.1, "PBEsol": 24.2}}, "hop": {"largest_moves_between_its_ends": "Pd by (-0.2, -1.6, -0.3) Å, Be by (0.1, -0.5, -1.0) Å and O by (0.4, 0.8, 0.1) Å", "barrier_eV": {"r²SCAN": 0.62, "HSE06": 0.58, "PBEsol": 0.62}, "migration_dipole_eV": {"r²SCAN": [4.2, -1.5, 3.4, 1.2, 0.7, 3.3], "HSE06": [4.8, -1.5, 3.2, 0.7, 0.2, 3.6], "PBEsol": [4.4, -1.1, 3.6, 1.5, 0.5, 3.3]}, "migration_volume_Å3": {"r²SCAN": 1.4, "HSE06": 1.5, "PBEsol": 1.7}, "slopes_of_the_barrier": {"meV_per_%_of_biaxial_strain": {"(0 0 1)": {"r²SCAN": -15, "HSE06": -22, "PBEsol": -19}}, "meV_per_%_of_strain_under_uniaxial_stress": {"[1 0 0]": {"r²SCAN": -41, "HSE06": -47, "PBEsol": -42}, "[1 1 0]": {"r²SCAN": -24, "HSE06": -28, "PBEsol": -26}, "[0 1 0]": {"r²SCAN": 48, "HSE06": 51, "PBEsol": 46}}}, "classical_rates_with_an_assumed_prefactor_of_1e13_per_s": {"at_400_°C": {"log10_of_hops_per_s": {"r²SCAN": 8.4, "HSE06": 8.6, "PBEsol": 8.4}, "factor_at_1_GPa_of_pressure": {"r²SCAN": 0.86, "HSE06": 0.85, "PBEsol": 0.84}, "range_of_the_methods_in_decades": 0.3}}}, "agreement_of_the_methods": "Each of the defect's volumes and slopes has 3 methods. Of the 7 that aren't close to zero, they agree on every sign, and their range is a median 13% of the largest size.", "series_in_r²SCAN": {"hydrostatic_pressure": {"volume_change_%": [-1.5, 0.0, 1.5], "pressure_GPa": [3.47, 0.0, -3.27], "lowest_form": {"change_in_formation_energy_meV": [490, 0, -477], "mean_distance_from_Pd_to_its_1_nearest_Be_Å": [1.896, 1.904, 1.913]}, "saddle": {"change_in_formation_energy_meV": [523, 0, -505], "mean_distance_from_Pd_to_its_3_nearest_Be_Å": [2.046, 2.06, 2.074]}, "barrier_eV": [0.653, 0.619, 0.592]}, "biaxial_strain_on_(0 0 1)": {"strain_%": [-2.0, -1.0, 0.0, 1.0, 2.0], "stress_GPa": [-12.19, -5.82, 0.0, 5.32, 10.16], "volume_change_per_unit_strain": 1.65, "lowest_form": {"change_in_formation_energy_meV": [960, 485, 0, -584, -1186], "mean_distance_from_Pd_to_its_1_nearest_Be_Å": [1.893, 1.897, 1.904, 1.984, 1.993]}, "saddle": {"change_in_formation_energy_meV": [975, 493, 0, -514, -1042], "mean_distance_from_Pd_to_its_3_nearest_Be_Å": [2.019, 2.037, 2.06, 2.082, 2.101]}, "barrier_eV": [0.634, 0.628, 0.619, 0.689, 0.763]}, "uniaxial_stress_along_[1 0 0]_unless_another_is_named": {"strain_%": [-1.0, 0.0, 1.0], "stress_GPa": [-4.33, 0.0, 4.08], "volume_change_per_unit_strain": 0.62, "lowest_form": {"direction": ["[0 1 0]", null, "[1 0 0]"], "change_in_formation_energy_meV": [111, 0, -227], "mean_distance_from_Pd_to_its_1_nearest_Be_Å": [1.901, 1.904, 1.91]}, "saddle": {"direction": ["[0 1 0]", null, "[1 0 0]"], "change_in_formation_energy_meV": [132, 0, -233], "mean_distance_from_Pd_to_its_3_nearest_Be_Å": [2.062, 2.06, 2.077]}, "barrier_eV": [0.64, 0.619, 0.614]}}, "run_times": ["r²SCAN relaxation and search for lower states of the perfect supercell, in the DFT code (224 atoms): 176 s on 8 vCPUs (AMD EPYC).", "r²SCAN relaxation and search for lower states, in the DFT code, 2 runs (225 atoms): 234 to 270 s each on 8 vCPUs (AMD EPYC 9755).", "r²SCAN relaxations and searches for lower states under strain of the perfect supercell, in the DFT code, 4 runs (224 atoms): 192 to 613 s each on 8 vCPUs (AMD EPYC).", "r²SCAN relaxations and searches for lower states under strain, in the DFT code (225 atoms): 1,635 s on 8 vCPUs (AMD EPYC 9755).", "r²SCAN saddle search and search for lower states, in the DFT code (225 atoms): 784 s on 8 vCPUs (AMD EPYC 9755).", "r²SCAN saddle searches and searches for lower states under strain, in the DFT code (225 atoms): 2,621 s on 8 vCPUs (AMD EPYC 9755).", "HSE06 relaxation and search for lower states of the perfect supercell, in the DFT code (224 atoms): 24 s on one H200.", "HSE06 relaxation and search for lower states, in the DFT code (225 atoms): 25 s on one H100.", "HSE06 saddle search and search for lower states, in the DFT code (225 atoms): 31 s on one H100.", "PBEsol relaxation and search for lower states of the perfect supercell, in the DFT code (224 atoms): 72 s on 8 vCPUs (AMD EPYC).", "PBEsol relaxation and search for lower states, in the DFT code (225 atoms): 132 s on 8 vCPUs (AMD EPYC 9755).", "PBEsol saddle search and search for lower states, in the DFT code (225 atoms): 170 s on 8 vCPUs (AMD EPYC 9755)."]}